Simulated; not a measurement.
{"formula": "BaF2", "space_group": "Pnma", "property": "Seebeck coefficient against doping and temperature", "of": {"carriers": "holes"}, "method": {"name": "Boltzmann equation at a constant relaxation time, on HSE06's bands with spin–orbit coupling, as our own script fitted them to its levels and r²SCAN's", "program": "The DFT code and BoltzTraP2 26.3.1", "known_error": "In our only tests with gaps over 1 eV in r²SCAN, on three oxides and TiCoSb, whose gaps reach 2.2 eV, it fell short of all 14 measured coefficients, typically by a third."}, "notes": ["BoltzTraP2 interpolated the bands from 103 k-points that symmetry leaves distinct, and misses further points near the edges by about 3 meV.", "Each mass is that of one parabolic band with as many holes and the same conductivity or Seebeck coefficient.", "The values without an axis are for grains of all orientations side by side.", "While one sign of carrier conducts, the coefficient depends on how the relaxation time changes with energy, and not on its length. The second set of values has scattering in proportion to the density of states, which in doped crystals missed measurements by more, nearly always falling short, and sometimes had the wrong sign.", "Doping only moves the Fermi level in the static crystal's bands, which is crude at 10²¹ per cm³. Phonon drag and polarons are left out, and whether the crystal can be so doped or so heated isn't calculated.", "The remaining notes are on the crystal's structure and ground state.", "A real form can lie above another if it is made at high pressure or temperature. DFT can also misrank two forms, as r²SCAN puts rutile above anatase, and hcp Co above bcc.", "The gap of a halide in r²SCAN is typically 25 to 35% too narrow, by our tests."], "caution": "Some of these results are doubtful; see the notes after them.", "structure": {"cell": {"a": 6.692, "b": 4.042, "c": 7.929}, "sites": [["Ba", "4c", 0.2492, 0.25, 0.1161], ["F", "4c", 0.3578, 0.25, 0.4308], ["F", "4c", 0.4699, 0.25, 0.8305]], "relaxed_in": "r²SCAN", "starting_structure": "a calculated one from the Materials Project"}, "values": {"net_doping_per_cm3": [1e+18, 1e+19, 1e+20, 1e+21], "seebeck_coefficient_microvolt_per_K": {"300 K": [761, 563, 368, 191], "600 K": [854, 656, 457, 262], "900 K": [898, 700, 502, 305]}, "seebeck_coefficient_with_scattering_by_density_of_states_microvolt_per_K": {"300 K": [637, 440, 248, 93], "600 K": [771, 572, 375, 186], "900 K": [837, 639, 441, 246]}, "seebeck_coefficient_by_axis_microvolt_per_K": {"a": {"300 K": [782, 584, 388, 204], "600 K": [868, 670, 471, 275], "900 K": [909, 711, 513, 315]}, "b": {"300 K": [772, 574, 379, 196], "600 K": [853, 655, 457, 260], "900 K": [897, 698, 500, 303]}, "c": {"300 K": [735, 537, 343, 173], "600 K": [840, 642, 444, 250], "900 K": [888, 690, 492, 295]}}, "conductivity_over_relaxation_time_1e18_per_ohm_m_s": {"300 K": [0.0044, 0.044, 0.44, 3.9], "600 K": [0.0027, 0.027, 0.27, 2.5], "900 K": [0.0019, 0.019, 0.19, 1.8]}, "conductivity_over_relaxation_time_by_axis_1e18_per_ohm_m_s": {"a": {"300 K": [0.0038, 0.038, 0.38, 3.7], "600 K": [0.0026, 0.026, 0.26, 2.5], "900 K": [0.002, 0.02, 0.2, 1.9]}, "b": {"300 K": [0.0044, 0.044, 0.43, 4.1], "600 K": [0.0027, 0.027, 0.27, 2.6], "900 K": [0.0019, 0.019, 0.19, 1.8]}, "c": {"300 K": [0.0051, 0.051, 0.49, 4.0], "600 K": [0.0026, 0.026, 0.26, 2.4], "900 K": [0.0017, 0.017, 0.17, 1.7]}}, "fermi_level_below_the_valence_band_top_eV": {"300 K": [-0.15, -0.1, -0.03, 0.03], "600 K": [-0.39, -0.27, -0.15, -0.03], "900 K": [-0.65, -0.47, -0.3, -0.11]}, "conductivity_mass_in_electron_masses": {"300 K": [6.4, 6.4, 6.5, 7.2], "600 K": [11, 11, 11, 11], "900 K": [15, 15, 15, 16]}, "seebeck_mass_in_electron_masses": {"300 K": [7.9, 8.0, 8.1, 8.9], "600 K": [8.1, 8.1, 8.1, 8.1], "900 K": [7.7, 7.7, 7.7, 7.6]}, "highest_power_factor_over_relaxation_time_1e10_W_per_m_K2_s": {"300 K": 14, "600 K": 17, "900 K": 17}, "doping_at_that_power_factor_per_cm3": {"300 K": 1e+21, "600 K": 1e+21, "900 K": 1e+21}, "seebeck_coefficient_at_that_power_factor_microvolt_per_K": {"300 K": 191, "600 K": 262, "900 K": 305}, "gap_of_these_bands_eV": 9.08}, "ground_state": {"method": "r²SCAN", "program": "dft", "energy_above_hull_meV_per_atom": 20, "magnetic_order": "none"}, "notes_on_the_results": {"notes": ["The holes are so heavy that they may hop rather than move in bands, which the calculation assumes.", "The bands are r²SCAN's, corrected by a fit to HSE06's own levels at 41 k-points. Near the edges the fit misses a point that is left out of it by about 2 meV, on average.", "The bands have a gap of 9.08 eV, against a gap of 7.72 eV in r²SCAN with spin–orbit coupling.", "Within 0.3 eV of their top, the valence bands have maxima at Γ (one valley), at Γ (one valley, 0.04 eV lower), at a point near k = (0.5, 0.31, 0) (2 valleys, 0.09 eV lower), at a point near k = (0, 0.26, 0.5) (2 valleys, 0.11 eV lower) and further off at other points. Here k is in the reciprocal axes of the conventional cell. Valleys with a barrier of under 15 meV between them count as one.", "The highest power factor is sought among the dopings of 10¹⁷ to 10²¹ per cm³ that give the coefficient the carriers' own sign, and leave the Fermi level within 0.5 eV of the gap. At 300, 600 and 900 K it is still rising at one of those limits.", "The remaining notes are on the crystal's structure and ground state.", "The crystal lies 20 meV per atom above another structure of this formula, a measured one (COD 9009004) in space group Fm-3m."]}, "run_times": {"this_property": ["r²SCAN+SOC single point with band energies, 5 runs (12 atoms, 54 k-points): from 9 s (bands at 10 k-points) to 18 s (bands at 59 k-points) on 16 vCPUs (AMD EPYC), summing to 61 s.", "Gaussian-process model of a hybrid's correction to the bands, 3 runs: 1 to 2 s each on 4 vCPUs (AMD EPYC), summing to 4 s.", "HSE06+SOC single point with band energies, 2 runs (12 atoms, 24 k-points, light settings): 78 s (bands at 13 k-points) and 82 s (bands at 18 k-points) on 16 vCPUs (AMD EPYC).", "BoltzTraP2, band interpolation and Boltzmann transport (12 atoms, 24 bands, 103 irreducible k-points): 5 s on 4 vCPUs (AMD EPYC).", "BoltzTraP2, band interpolation and search for valleys (12 atoms, 24 bands, 103 irreducible k-points): 2 s on 4 vCPUs (AMD EPYC).", "Together these used 60 vCPU-minutes."]}}